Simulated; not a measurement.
{"series": "Mg in place of the oxide's cation, in a stack of amorphous Al₂O₃ between Mo(110) electrodes with 6.2 more O per nm², by its depth", "what_changes": "its depth", "about": "These values are gathered from the members' own records, and the series may have further members that aren't given here. A pair of members is compared in the methods that have both. The methods disagree on it if two put it in opposite orders, each by more than any stated margin, and it's otherwise too close to tell if one is within that margin. Signs are counted likewise. A percentage is null where the mean size is within the margin. Agreement between methods doesn't show that they're right.", "quantities": [{"quantity": "the formation energy at the electrode's Fermi level, with atoms from their elements, in eV", "methods_and_checks": ["Plane-wave PAW DFT, with waves that fade out about a cutoff of 510 eV and end at 561, a shifted 2×2×1 k-mesh and 0.2 eV of Gaussian smearing, extrapolated to none. The meta-GGA r²SCAN relaxed all the atoms, and so did the screened hybrid HSE06 for a defect that was put over 3.5 Å into the oxide. The other values, with the meta-GGA LAK's and the GGA PBEsol's, are single points on r²SCAN's structures. Each functional's last run had a search for lower electronic states, and a free spin unless a note says otherwise. A hybrid gives the oxide the widest gap of these, and is the least suited to the metal. Against 10 measured barriers for electrons, in stacks with stoichiometric interfaces, HSE06 was 1.34 eV off on average (42% of their size), mostly too low. That failed our check, as it did no better between like cases than predicting no change. Against 8 measured barriers for electrons, in stacks with oxidised interfaces, HSE06 was 0.80 eV off on average (25% of their size), mostly too low. That failed our check, as it did no better between like cases than predicting no change. A defect's shift of the barrier had the measured sign in 9 of 9 cases in HSE06, as a median over sites, though 7 of those medians were under 0.1 eV. No formation energy or size of a shift was checked. The members also differ in their sites' own bonding. The cell is neutral, so any charge on the defect comes from the electrodes, whose Fermi level sets it. Every value is for this cell's 8.9 × 10¹³ defects per cm², with no correction to a lone defect. Inside the oxide that density favours smaller charges, lowers a positive defect's levels and raises a negative one's. No value has vibrations or temperature. "], "members": [{"member": "2.5 Å from the electrode's outer plane at interface 1, where Al113 had five O", "HSE06": 0.5, "LAK": 0.4, "r²SCAN": 0.44, "PBEsol": 0.39}, {"member": "9.4 Å from the electrode's outer plane at interface 2, in the amorphous Al₂O₃, where Al119 had four O", "note": "Its charge state is −1 in HSE06, LAK and r²SCAN. By a continuum model that is good to about a factor of two, with a charge of −1 its periodic copies raise the formation energy by roughly 0.1 eV, against a lone defect's between the same electrodes.", "HSE06": 1.15, "LAK": 1.02, "r²SCAN": 1.08}], "agreement": {"margin": 0.05, "all methods": {"on_each_member's_sign": {"agree": 2, "disagree": 0}, "on_each_pair's_order": {"agree": 1, "disagree": 0}}, "LAK against HSE06": {"on_each_member's_sign": {"agree": 2, "disagree": 0}, "on_each_pair's_order": {"agree": 1, "disagree": 0}, "mean_difference": -0.115, "mean_absolute_difference_as_percent_of_the_mean_size": 13.9, "mean_absolute_difference_in_changes_between_members_as_percent_of_their_mean_size": 4.6}, "r²SCAN against HSE06": {"on_each_member's_sign": {"agree": 2, "disagree": 0}, "on_each_pair's_order": {"agree": 1, "disagree": 0}, "mean_difference": -0.065, "mean_absolute_difference_as_percent_of_the_mean_size": 7.9, "mean_absolute_difference_in_changes_between_members_as_percent_of_their_mean_size": 1.5}}}]}